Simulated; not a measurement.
{"film": "Mo2N", "face": "β-Mo₂N(001)", "precursor": "MoO2Cl2", "co_reactants": ["NH3", "H2"], "about": "A calculated cycle of thermal atomic layer deposition (ALD), in growth on one face of the film itself, so it says nothing of nucleation on another material. Its values are calculated, and use a measurement only where they say so. The precursor and the process may never have been tried, and volatility wasn't calculated. * marks an adsorbed species, (g) a gas and (s) a solid. Formulas show which atoms are joined, and no multiple bonds.", "caveat": "In rev-vdW-DF2's tests of this slab with Cl, CO and an adatom, a finer k-mesh than the energies' moved an energy of adsorption by up to 0.03 eV (1.3%), a wider cell (where the site was the same) by 0.01 eV (0.4%), and more held layers by 0.01 eV (0.6%), where the percentages are of those energies' mean size. In rev-vdW-DF2 3.5% of the bulk crystal's phonon modes are imaginary, down to 125i cm⁻¹, so it may distort, though this slab didn't. By that functional's static energies this ending would take up more N wherever the film is stable, so a lone fragment here binds to a face that would probably be partly covered. Vibrations are taken on a rigid slab, so by the reduced mass the stretch of a bond to one of its N, other than H's, can be a quarter or more too low. The film is taken to be this form of the crystal, though it may grow in another, or be amorphous.", "series": ["Thermal ALD on β-Mo₂N(001) with NH3 and then H2, in which the metal's precursor changes", "Thermal ALD on β-Mo₂N(001) from MoO2Cl2, in which the co-reactant changes", "Thermal ALD from MoO2Cl2 and NH3 and then H2, in which the film or its face changes"], "conditions": "MoO2Cl2 at 10 Pa for 2 s, then NH3 at 100 Pa for 10 s, then H2 at 100 Pa for 10 s, each followed by 5 s in vacuum.", "method": {"slab": "The slab was cut from the crystal at rev-vdW-DF2's lattice (a = 4.244, c = 7.987 Å), and is 10.3 Å thick, with its lowest 67% of atoms held and Mo and N outermost. In rev-vdW-DF2 it had the lowest surface energy of 12 endings with the film's own formula, of 8 low-index faces that aren't polar, each in its smallest cell.", "dft": "Plane-wave PAW DFT in our DFT code. Each adsorbed fragment and each step was calculated alone on a slab about 11 to 14 Å wide. Learned potentials proposed poses and paths, and rev-vdW-DF2 gave the structures and the adsorbates' harmonic vibrations. r²SCAN+rVV10, optB88-vdW and RPBE are single points on those. optB88-vdW is close kin to rev-vdW-DF2, so their agreement shows little. RPBE has no dispersion, and can leave a molecule unbound on those structures, which acts as a false barrier to its landing, so its kinetics means little for bulky precursors.", "network": "The steps were listed by rule: the loss of each ligand, the scissions of small fragments, chosen transfers of H and of ligands, and the ways to volatile products. A step outside that list may be faster. A metal complex or silane that any of our cycles doses is taken only in the pose in which it lands, even where a step makes it on the face. Some have a form that is lower by 0.2 to about 2 eV, so such a step can be far too slow. On a nitride the metal can also take one NH3, or a fragment of it, which may have fewer H as ligands leave. It keeps that while its other ligands leave in one assumed order. The metal and its N then join a nitride as at a kink, bare or with one adsorbed O, or in the further run with one halogen, and nitrides can grow in every run. No N bridges two adsorbed metal atoms, and the slab's own N can be bonded to, but leaves only by way of the solid. An amine or a hydrazine gives the metal N only by breaking on the face. For crowding, species with only N, H and the metal count as a co-reactant's, whichever reactant brought their N.", "rates": "Harmonic transition-state theory, on the adsorbates' own modes less a saddle's lowest, with those under 50 cm⁻¹ raised to that, and ideal gases with their full entropy. There's no tunnelling, and equivalent paths count once. Diffusion and a molecule's landing in its adsorbed state are assumed to have no barrier. An atom joins or leaves a solid, with no barrier, as a bare adatom. On a flat face a lone one usually lies well above the solid, so the last ligand may leave more easily at a real step or island. A metal atom can also do so with one of the face's O, as at a kink, and in a further run with one halogen. Either can give etching, which may or may not be real. Where DFT's layers of a compound film's own elements, or of Al or Zn, gather into islands, atoms also pass straight between those and the solids, which can speed etching as well as growth, though a step's values are a lone adatom's. Other atoms first have to leave theirs.", "simulation": "Our own mean-field rate equations, with 15 sites a nm² and nothing fitted to measurements, ran from the clean face for up to 100 cycles. Residues can go on building up for thousands, so even a growth that isn't marked as still changing may later fall, or stop. By-products never return, one with a metal, Si or B but no C or H leaves no faster than its vapour pressure in that functional allows (where it isn't also a reactant, and the calculated solids and 100 Pa of O2 can make it up; RPBE's is often many powers of ten above the others', and can give false etching), and the face keeps its structure. In a cycle, residues stay on top and block the face, and a solid that their chemical potentials favour is only noted. The precursor was also run by itself, on the steps that all its cycles on this face share, and once more with its metal's carbides, nitrides, oxides and phosphides free to grow and one atomic layer of the film within reach. Any carbon of its own can also become graphite, with no barrier, in a third such run, and in no other. In those three its own O, and its N except on a nitride, are crowded as its other fragments are. No other solid has a surface of its own, so the model can miss the growth of an oxide that ends a real window. The cycles ended sooner only where they repeated exactly, or were very slow to integrate. Any others are marked as still changing if their deposit varied by over 5% plus 0.005 atoms a nm² in the last 30, unless they swing. A swing's mean can depend on the time steps. The metal and each calculated compound of the film's two elements can grow, with no barrier to nucleation or to mixing, though a bare metal atom reaches a compound only through its pure solid, and one atomic layer of the earlier film can react in each cycle, or in the whole of a reactant's run by itself. Many windows rest on that depth. Bare foreign adatoms that are under 1e-20 a site name no solid, unless the face also holds islands of them, or bare carbon chains.", "crowding": "A fragment's binding weakens as in DFT's layers of it, or of one with the same two or more atoms other than H, and steeply beyond the densest, which a small cell can make too sharp for a large ligand. Any other, and NH3, is raised by the layer's spreading pressure times its van der Waals footprint, and if it's volatile by at most its binding. Any attraction in DFT's layers is left out, unless single atoms gather into islands. A gas with a calculated vapour pressure counts as volatile above 1e-4 Pa, a sharp switch that can itself start or stop the growth. Only this cycle's own layers lend their curves, so another cycle on this face may crowd the same fragment differently. A molecule that may lie on top of the layer takes almost no room, so one that evaporates slowly can pile up past a layer. A metal complex's saddle is raised as its reactants are, and any other by the mean of its two sides. There are no hydrogen bonds between unlike species, so NH3 and H2O are hindered too much. In 5678 of our rev-vdW-DF2 calculations of a fragment or a saddle in a layer of another, made after this rule was chosen, the mean rise was 0.52 eV, and 0.80 eV by this rule, whose mean error was 0.50 eV (77% of the rises' mean size). 40% of those layers were of O, CO, Cl or F, and 75% on pure metals. A full layer can jam, since a step's products need their whole size in it, which can give a false lack of growth. Growth can be very sensitive to those sizes: making one residue 7% smaller cut one cycle's a hundredfold, and giving fragments that differ only in H their own sizes, in place of one, moved some onsets by over 200 K, in several functionals alike. The model also assumes that H crowds only H, that bare metal atoms crowd only each other, that a co-reactant's own O, N, halogen, Si, B, Al or Zn species crowd only each other (but for O beside a halide or oxide precursor), and that all the rest crowd each other. In DFT's layers those groups do crowd each other. The assumption stands in for a real layer's defects and for reactions on top of it, so the groups' amounts can add up to more than a real face holds. One further run has a single group."}, "checks_against_measurements": ["This model missed our pass mark against published processes (70% of each outcome right, and temperatures within 50 K, better than guessing their median and 75% in order). So did an earlier version, whose cases guided its changes. It ran at its own doses, on flat faces, and is fitted to no case, but wasn't built blind to any. Growth counted, self-limited or not, at any temperature that the paper tried, unless one foreign solid stayed favoured. The figures are rev-vdW-DF2's. Its new cases are too few for a pass. Of 6 processes that grew the metal, it grew it in 3, but all of those are just old cases with one more dose. In 6 that grew an oxide or a nitride, it grew no metal, but nothing else either. For 7 precursors, its temperatures of decomposition were a mean 219 K from the published ones (42% of the absolute temperature; +162 K with its sign), or 120 K (23%; +40 K) if their carbon can become graphite, against 85 K for guessing their median. Many of the published ones are only upper bounds, and one is disputed. On the old cases, which are no test of the changes, it grew the metal in 19 of the 24 that did (RPBE in 4, and rev-vdW-DF2 in 2 if every adsorbate crowds every other), and wrongly in 3 of the 11 that didn't. It was off by 78 K (16%; +58 K) in 18 lowest reported temperatures of growth, against 47 K for guessing, and by 267 K (50%; +255 K) in 8 of decomposition, or 126 K (24%; +37 K) with graphite, against 86 K. Temperatures outside 50 to 650 °C count as those ends, and without graphite 9 of the 15 precursors didn't decompose below 650 °C. Most of the processes that grew the metal burn the ligands of Ru, Rh or Ir, and none confirms the model's growth from a chloride, or of a silicide or an aluminide.", "The model also missed our pass mark on published processes for Co, Cu, Ni, Pt, W and four nitrides, with no silicide or aluminide among them. They were listed beforehand, but the model was then changed after runs on closely related cycles, and a few weren't calculated. In rev-vdW-DF2 it grew the metal in 13 of 15 that did (7 if every adsorbate crowds every other, and 4 in RPBE), though two of those were only a Cu precursor's own decomposition. The count stayed at 13 until more of nitrogen's steps were added, which made it 14, but that came after these results had been seen, so the gain is no test. It grew the metal in just 2 of 12 more that had been set aside as poorer tests. It grew a conducting nitride in 2 of 10 that did, and only from 450 °C. Of 28 that gave an oxide, another nitride or nothing, it wrongly grew the conductor in 11 (4 with that crowding), and nothing in 14. With O₂ or O₃ as the only co-reactant, all 12 processes of Co, Cu, Ni and W really gave oxides, but it gave the metal in 7. It was off by a mean 122 K (23% of the absolute temperature; +89 K with its sign) in 11 lowest reported temperatures of growth, most of all on the nitrides, against 79 K for guessing their median. In 11 temperatures of decomposition, many only bounds and none on Cu or Ni, it was off by 264 K (51%; +264 K), or 135 K (26%; +84 K) with graphite, against 66 K. Those figures count as 650 °C the 2 that didn't grow below that, and the 7 that didn't decompose (1 with graphite).", "Against the tabulated enthalpies of 26 whole reactions of 12 precursors (halides, carbonyls and RuO₄), for each molecule of precursor, the mean absolute error was 1.57 eV (47% of the mean size) in rev-vdW-DF2, 1.59 (47%) in r²SCAN+rVV10, 1.94 (57%) in optB88-vdW and 1.76 (52%) in RPBE. Every one was too far uphill in every method, so the methods' spread doesn't show this error. VASP repeated three of them in all but RPBE, and was a further 0.05 to 0.36 eV uphill (2% to 13% of the error). In rev-vdW-DF2, 93 differences between them of over 0.3 eV (5.1 on average) were 15% off, and 95% had the right sign. So rev-vdW-DF2 missed our pass mark (0.5 eV and 15%). For 3 that burn two precursors' ligands, the mean absolute error was 5.53 eV (8.9% of the mean size) in rev-vdW-DF2, 4.46 (7.1%) in r²SCAN+rVV10, 5.67 (9.1%) in optB88-vdW and 4.88 (7.8%) in RPBE. So rev-vdW-DF2 missed our pass mark (the same).", "Against 15 barriers of small molecules on Ru, Rh, Ir and NiAl, derived from measurements (three are those of functionals that match molecular beams, one of them RPBE), the mean absolute error was 0.41 eV (46% of the mean size) in rev-vdW-DF2, 0.50 (55%) in r²SCAN+rVV10, 0.35 (39%) in optB88-vdW and 0.16 (18%) in RPBE. On average rev-vdW-DF2 put the 7 from the gas 0.56 eV (77%) too low, the 5 splittings on the surface 0.29 eV (31%) too low and the 3 recombinations 0.28 eV (22%) too high. In rev-vdW-DF2, 29 differences between them of over 0.2 eV (0.87 on average) were 58% off, and 86% had the right sign. So rev-vdW-DF2 missed our pass mark (0.2 eV and 25%, with differences under 50% off and 85% right in sign). RPBE met it. Trends between faces are barely tested. No measured case had a halogen, a precursor or a large ligand, or was on Mo or a silicide.", "Against 9 binding energies of H, O and small molecules on Ru, Rh and Ir, derived from measurements, the mean absolute error was 0.33 eV (29% of the mean size) in rev-vdW-DF2, 0.49 (43%) in r²SCAN+rVV10, 0.33 (29%) in optB88-vdW and 0.29 (25%) in RPBE. In rev-vdW-DF2, all of them were too strong. RPBE's error is mostly that of NH₃ and two alkanes, which it binds too weakly or not at all. In rev-vdW-DF2, 7 differences between them of over 0.2 eV (0.61 on average) were 25% off, and 100% had the right sign. So rev-vdW-DF2 missed our pass mark (0.2 eV and 25%, with differences under 50% off and 85% right in sign). Trends between faces are barely tested. No measured case had a halogen, a precursor or a large ligand, or was on Mo or a compound."], "this_network": {"fragments": 75, "steps": {"with a saddle": 150, "with no saddle on their lowest proposed path": 4, "with an estimated top": 12, "dropped, since a fragment of theirs falls apart by itself": 2, "left out for want of a value": 7}, "layers": 10, "left_out_such_as": ["MoO2(HCl)(NH2)Cl* → MoO2(NH2)Cl* + HCl*", "MoO2(HCl)(NH)Cl* → MoO2(NH)Cl* + HCl*", "MoO2(HCl)(NH2)* → MoO2(NH2)* + HCl*", "MoO2(HCl)(NH)* → MoO2(NH)* + HCl*", "MoCl2* + H* → MoCl* + HCl*", "MoO2(NH3)Cl2* → MoO2(HCl)(NH2)Cl*"]}, "how_steps_are_given": "Each functional's list is the reaction energy and the barrier (electronic, in eV), and log10 of the rate constant per second at 200, 300 and 400 °C. All are for the bare face, and count from reactants that lie apart, so crowding changes them. A rate is the constant times each reactant's coverage, and a landing's is for one site at its dose's pressure. The bonds and the prefactor are rev-vdW-DF2's, and the prefactor goes with the electronic barrier at 300 °C. The lists of fastest steps rank only scissions, chosen transfers and desorption, and not additions or most other reverse steps, which may be faster.", "cycle": {"simulation": "rev-vdW-DF2's at 400 °C", "outcome": "self-limited growth, off the film's composition", "its last cycle's balance for each Mo atom, to two figures, without traces but with side reactions, which an endless supply of gas can make huge": "1.2 MoO2Cl2(g) + 34 NH3(g) → 0.11 Mo2N(s) + 0.78 MoN(s) + 0.18 MoOCl3(g) + 47 H2(g) + 16 N2(g) + 1.8 HCl(g) + 2.2 H2O(g)", "route": "One closed route along that cycle's net flows, for one unit of MoN. Others run beside it, so its net reaction needn't be the balance.", "net": {"reaction": "MoO2Cl2(g) + 3/2 H2(g) + NH3(g) → MoN(s) + 2 HCl(g) + 2 H2O(g)", "electronic energy, and free energy at 200, 300 and 400 °C with each gas at 1 bar, in eV": {"rev-vdW-DF2": [0.21, 0.0, -0.06, -0.11], "r²SCAN+rVV10": [0.14, -0.07, -0.12, -0.18], "optB88-vdW": [0.47, 0.26, 0.2, 0.15], "RPBE": [1.11, 0.9, 0.84, 0.79]}, "agreement": "The functionals disagree on the sign at 300 °C, where they differ by up to 0.96 eV, or 315% of its mean size."}, "doses": [{"dose": "MoO2Cl2", "sum": "MoO2Cl2(g) → MoO2Cl2*", "steps": [{"step": "MoO2Cl2(g) → MoO2Cl2*", "rev-vdW-DF2": [-5.44, 0.0, 3.8, 3.7, 3.7], "r²SCAN+rVV10": [-6.04, 0.0, 3.8, 3.7, 3.7], "optB88-vdW": [-5.46, 0.0, 3.8, 3.7, 3.7], "RPBE": [-3.59, 0.0, 3.8, 3.7, 3.7]}]}, {"dose": "NH3", "sum": "1/2 Mo2N(s) + NH3(g) → MoN(s) + 3/2 H2(g) + 1/2 N*", "steps": [{"step": "NH3(g) → NH3*", "rev-vdW-DF2": [-1.28, 0.0, 5.3, 5.2, 5.2], "r²SCAN+rVV10": [-1.35, 0.0, 5.3, 5.2, 5.2], "optB88-vdW": [-1.3, 0.0, 5.3, 5.2, 5.2], "RPBE": [-0.73, 0.0, 5.3, 5.2, 5.2]}, {"step": "MoO2(NH2)Cl2* → MoO2(NH2)Cl* + Cl*", "rev-vdW-DF2": [-1.18, 0.09, 11.9, 12.0, 12.2], "r²SCAN+rVV10": [-1.19, 0.08, 12.0, 12.2, 12.3], "optB88-vdW": [-1.16, 0.08, 12.1, 12.2, 12.3], "RPBE": [-0.93, 0.07, 12.1, 12.2, 12.3], "bonds_at_the_saddle": "Mo–Cl 3.15 Å", "log10_prefactor": 12.9}, {"step": "MoO2(NH2)Cl* → MoO2(NH)Cl* + H*", "rev-vdW-DF2": [0.46, 1.55, -1.3, 1.2, 3.0], "r²SCAN+rVV10": [0.48, 1.65, -2.4, 0.4, 2.3], "optB88-vdW": [0.5, 1.58, -1.7, 0.9, 2.8], "RPBE": [0.57, 1.61, -1.9, 0.7, 2.6], "bonds_at_the_saddle": "N–H 1.49 Å", "log10_prefactor": 14.9}, {"step": "MoO2(NH)Cl* → MoO2NCl* + H*", "rev-vdW-DF2": [0.33, 1.38, 0.2, 2.5, 4.1], "r²SCAN+rVV10": [0.34, 1.44, -0.5, 1.9, 3.6], "optB88-vdW": [0.36, 1.41, -0.1, 2.2, 3.9], "RPBE": [0.36, 1.4, 0.0, 2.3, 4.0], "bonds_at_the_saddle": "N–H 1.45 Å", "log10_prefactor": 14.6}, {"step": "MoO2NCl* → MoO2Cl* + N*", "rev-vdW-DF2": [-0.34, 0.87, 4.0, 5.6, 6.8], "r²SCAN+rVV10": [-0.14, 0.93, 3.3, 5.0, 6.3], "optB88-vdW": [-0.29, 0.83, 4.4, 5.9, 7.0], "RPBE": [-0.26, 0.77, 5.1, 6.5, 7.5], "bonds_at_the_saddle": "Mo–N 3.22 Å", "log10_prefactor": 13.3}, {"step": "MoO2Cl* + Cl* → MoO2Cl2*, with no saddle by assumption", "note": "Many starts of MoO2Cl2* fell apart as they relaxed on the learned potential PET-MAD, so the simulation lets it split and rejoin with no saddle, beside any path that has one. DFT didn't test that.", "reaction_energy_eV": {"rev-vdW-DF2": -0.34, "r²SCAN+rVV10": -0.4, "optB88-vdW": -0.33, "RPBE": -0.31}}, {"step": "Mo2N(s) + N* → 2 MoN(s)", "times": "1/2", "reaction_energy_eV": {"rev-vdW-DF2": 0.16, "r²SCAN+rVV10": 0.08, "optB88-vdW": 0.11, "RPBE": 0.35}}, {"step": "2 H* → H2*", "times": "3/2", "rev-vdW-DF2": [0.37, 0.56, 6.6, 7.8, 8.6], "r²SCAN+rVV10": [0.29, 0.45, 7.8, 8.8, 9.4], "optB88-vdW": [0.26, 0.44, 7.8, 8.8, 9.4], "RPBE": [0.26, 0.42, 8.0, 8.9, 9.6], "bonds_at_the_saddle": "H–H 1.35 Å", "log10_prefactor": 12.7}, {"step": "H2* → H2(g)", "times": "3/2", "rev-vdW-DF2": [0.58, 0.58, 9.6, 10.5, 11.2], "r²SCAN+rVV10": [0.69, 0.69, 8.4, 9.5, 10.3], "optB88-vdW": [0.55, 0.55, 9.9, 10.7, 11.3], "RPBE": [0.33, 0.33, 12.3, 12.7, 13.0], "log10_prefactor": 15.6}, {"step": "MoO2Cl2* + NH2* → MoO2(NH2)Cl2*", "rev-vdW-DF2": [0.73, 1.25, 0.2, 2.5, 4.1], "r²SCAN+rVV10": [0.71, 1.25, 0.2, 2.5, 4.2], "optB88-vdW": [0.7, 1.22, 0.5, 2.8, 4.4], "RPBE": [0.48, 1.01, 2.7, 4.6, 5.9], "bonds_at_the_saddle": "Mo–N 2.84 Å", "log10_prefactor": 13.5}, {"step": "NH3* + O* → NH2* + OH*", "rev-vdW-DF2": [0.11, 0.2, 10.8, 10.9, 11.0], "r²SCAN+rVV10": [0.04, 0.15, 11.4, 11.4, 11.4], "optB88-vdW": [0.12, 0.22, 10.6, 10.8, 10.9], "RPBE": [0.17, 0.22, 10.4, 10.7, 10.8], "bonds_at_the_saddle": "N–H 1.38 Å, H–O 1.16 Å", "log10_prefactor": 12.7}, {"step": "OH* → H* + O*", "rev-vdW-DF2": [-0.36, 0.78, 6.7, 7.9, 8.7], "r²SCAN+rVV10": [-0.3, 0.88, 5.7, 7.0, 7.9], "optB88-vdW": [-0.33, 0.82, 6.2, 7.5, 8.3], "RPBE": [-0.22, 0.85, 5.9, 7.2, 8.1], "bonds_at_the_saddle": "O–H 1.39 Å", "log10_prefactor": 14.7}]}, {"dose": "H2", "sum": "MoO2Cl2* + 3 H2(g) + 1/2 N* → 1/2 Mo2N(s) + 2 HCl(g) + 2 H2O(g)", "steps": [{"step": "MoO2Cl2* → MoO2Cl* + Cl*, with no saddle by assumption", "note": "Many starts of MoO2Cl2* fell apart as they relaxed on the learned potential PET-MAD, so the simulation lets it split and rejoin with no saddle, beside any path that has one. DFT didn't test that.", "reaction_energy_eV": {"rev-vdW-DF2": 0.34, "r²SCAN+rVV10": 0.4, "optB88-vdW": 0.33, "RPBE": 0.31}}, {"step": "H2(g) → H2*", "times": "3", "rev-vdW-DF2": [-0.58, 0.0, 5.8, 5.7, 5.7], "r²SCAN+rVV10": [-0.69, 0.0, 5.8, 5.7, 5.7], "optB88-vdW": [-0.55, 0.0, 5.8, 5.7, 5.7], "RPBE": [-0.33, 0.0, 5.8, 5.7, 5.7]}, {"step": "H2* → 2 H*", "rev-vdW-DF2": [-0.37, 0.18, 12.2, 12.4, 12.6], "r²SCAN+rVV10": [-0.29, 0.15, 12.5, 12.7, 12.8], "optB88-vdW": [-0.26, 0.19, 12.2, 12.4, 12.6], "RPBE": [-0.26, 0.17, 12.4, 12.6, 12.7], "bonds_at_the_saddle": "H–H 1.35 Å", "log10_prefactor": 14.0}, {"step": "MoO2Cl* + N* → MoO2NCl*", "rev-vdW-DF2": [0.34, 1.21, -0.2, 2.1, 3.7], "r²SCAN+rVV10": [0.14, 1.07, 1.3, 3.3, 4.7], "optB88-vdW": [0.29, 1.12, 0.8, 2.9, 4.3], "RPBE": [0.26, 1.03, 1.8, 3.7, 5.1], "bonds_at_the_saddle": "Mo–N 3.22 Å", "log10_prefactor": 12.7}, {"step": "MoO2NCl* → MoO2N* + Cl*", "rev-vdW-DF2": [-0.2, 0.13, 11.5, 11.7, 11.9], "r²SCAN+rVV10": [-0.13, 0.13, 11.5, 11.7, 11.9], "optB88-vdW": [-0.19, 0.12, 11.6, 11.8, 12.0], "RPBE": [-0.12, 0.12, 11.6, 11.8, 12.0], "bonds_at_the_saddle": "Mo–Cl 3.29 Å", "log10_prefactor": 12.9}, {"step": "MoO2N* → MoON* + O*", "rev-vdW-DF2": [0.74, 1.13, 1.2, 3.3, 4.8], "r²SCAN+rVV10": [0.83, 1.19, 0.6, 2.8, 4.4], "optB88-vdW": [0.72, 1.09, 1.7, 3.7, 5.1], "RPBE": [0.91, 1.27, -0.2, 2.2, 3.8], "bonds_at_the_saddle": "Mo–O 2.48 Å", "log10_prefactor": 13.3}, {"step": "MoON* → MoN(s) + O*, as at a kink, with no saddle by assumption", "reaction_energy_eV": {"rev-vdW-DF2": -0.82, "r²SCAN+rVV10": -0.78, "optB88-vdW": -0.75, "RPBE": -0.5}}, {"step": "H2* + Cl* → HCl* + H*", "times": "2", "rev-vdW-DF2": [1.62, 1.65, -2.6, 0.4, 2.4], "r²SCAN+rVV10": [1.8, 1.84, -4.6, -1.3, 1.0], "optB88-vdW": [1.7, 1.72, -3.3, -0.3, 1.9], "RPBE": [1.54, 1.57, -1.7, 1.0, 3.0], "bonds_at_the_saddle": "H–H 2.20 Å, H–Cl 1.32 Å", "log10_prefactor": 14.9}, {"step": "2 MoN(s) → Mo2N(s) + N*", "times": "1/2", "reaction_energy_eV": {"rev-vdW-DF2": -0.16, "r²SCAN+rVV10": -0.08, "optB88-vdW": -0.11, "RPBE": -0.35}}, {"step": "HCl* → HCl(g)", "times": "2", "rev-vdW-DF2": [0.44, 0.44, 9.8, 10.4, 10.9], "r²SCAN+rVV10": [0.52, 0.52, 8.9, 9.7, 10.3], "optB88-vdW": [0.47, 0.47, 9.5, 10.2, 10.7], "RPBE": [-0.04, 0.0, 13.0, 13.1, 13.1], "log10_prefactor": 14.3}, {"step": "H* + O* → OH*", "times": "2", "rev-vdW-DF2": [0.36, 1.14, 1.1, 3.2, 4.7], "r²SCAN+rVV10": [0.3, 1.18, 0.7, 2.9, 4.4], "optB88-vdW": [0.33, 1.15, 1.0, 3.1, 4.6], "RPBE": [0.22, 1.07, 1.8, 3.8, 5.2], "bonds_at_the_saddle": "O–H 1.39 Å", "log10_prefactor": 13.3}, {"step": "OH* + H* → H2O*", "times": "2", "rev-vdW-DF2": [0.67, 1.21, 0.9, 3.1, 4.7], "r²SCAN+rVV10": [0.67, 1.25, 0.4, 2.7, 4.4], "optB88-vdW": [0.64, 1.22, 0.8, 3.1, 4.6], "RPBE": [0.47, 1.13, 1.8, 3.9, 5.3], "bonds_at_the_saddle": "O–H 1.34 Å", "log10_prefactor": 13.8}, {"step": "H2O* → H2O(g)", "times": "2", "rev-vdW-DF2": [0.82, 0.82, 7.2, 8.6, 9.5], "r²SCAN+rVV10": [0.92, 0.92, 6.1, 7.7, 8.7], "optB88-vdW": [0.83, 0.83, 7.1, 8.5, 9.4], "RPBE": [0.35, 0.35, 12.3, 12.7, 13.0], "log10_prefactor": 15.8}]}]}, "competing_reactions": {"fastest_steps_of_each_reactant_and_ligand": {"MoO2Cl2*": [{"step": "MoO2Cl2* → MoO2Cl* + Cl*, with no saddle by assumption", "values": "as above"}, {"step": "MoO2Cl2* → MoO2Cl* + Cl*", "rev-vdW-DF2": [0.34, 0.37, 9.1, 9.8, 10.2], "r²SCAN+rVV10": [0.4, 0.4, 9.0, 9.7, 10.2], "optB88-vdW": [0.33, 0.35, 9.3, 9.9, 10.4], "RPBE": [0.31, 0.36, 9.2, 9.8, 10.3], "bonds_at_the_saddle": "Mo–Cl 3.30 Å", "log10_prefactor": 13.0}, {"step": "MoO2Cl2* → MoOCl2* + O*", "rev-vdW-DF2": [1.11, 1.68, -4.2, -1.1, 1.1], "r²SCAN+rVV10": [1.22, 1.71, -4.6, -1.4, 0.8], "optB88-vdW": [1.08, 1.66, -4.0, -0.9, 1.2], "RPBE": [1.2, 1.66, -4.0, -0.9, 1.2], "bonds_at_the_saddle": "Mo–O 3.31 Å", "log10_prefactor": 13.7}, {"step": "MoO2Cl2* → MoO2Cl2(g)", "rev-vdW-DF2": [5.44, 5.44, -38.2, -28.2, -21.3], "r²SCAN+rVV10": [6.04, 6.04, -44.6, -33.5, -25.8], "optB88-vdW": [5.46, 5.46, -38.3, -28.4, -21.4], "RPBE": [3.59, 3.59, -18.4, -11.9, -7.4], "log10_prefactor": 19.6}], "NH3*": [{"step": "NH3* + O* → NH2* + OH*", "values": "as above"}, {"step": "NH3* + NH* → 2 NH2*", "rev-vdW-DF2": [0.03, 0.74, 5.2, 6.3, 7.1], "r²SCAN+rVV10": [-0.11, 0.61, 6.5, 7.4, 8.0], "optB88-vdW": [0.01, 0.73, 5.3, 6.4, 7.2], "RPBE": [0.04, 0.69, 5.6, 6.7, 7.4], "bonds_at_the_saddle": "N–H 1.39 Å, N–H 1.22 Å", "log10_prefactor": 12.8}, {"step": "NH3* + N* → NH2* + NH*", "rev-vdW-DF2": [-0.19, 0.85, 4.3, 5.6, 6.5], "r²SCAN+rVV10": [-0.21, 0.8, 4.8, 6.0, 6.9], "optB88-vdW": [-0.2, 0.87, 4.0, 5.3, 6.3], "RPBE": [-0.06, 0.88, 3.9, 5.3, 6.2], "bonds_at_the_saddle": "N–H 1.20 Å, N–H 1.45 Å", "log10_prefactor": 13.0}, {"step": "NH3* → NH3(g)", "rev-vdW-DF2": [1.28, 1.28, 2.6, 4.8, 6.3], "r²SCAN+rVV10": [1.35, 1.35, 1.9, 4.2, 5.7], "optB88-vdW": [1.3, 1.3, 2.5, 4.7, 6.2], "RPBE": [0.73, 0.73, 8.5, 9.7, 10.4], "log10_prefactor": 16.1}, {"step": "NH3* → NH2* + H*", "rev-vdW-DF2": [-0.25, 1.12, 2.8, 4.5, 5.7], "r²SCAN+rVV10": [-0.26, 1.17, 2.3, 4.1, 5.3], "optB88-vdW": [-0.2, 1.15, 2.4, 4.2, 5.4], "RPBE": [-0.05, 1.24, 1.5, 3.4, 4.8], "bonds_at_the_saddle": "N–H 1.48 Å", "log10_prefactor": 14.3}], "H2*": [{"step": "H2* → 2 H*", "values": "as above"}, {"step": "H2* → H2(g)", "values": "as above"}, {"step": "H2* + O* → OH* + H*", "rev-vdW-DF2": [-0.01, 0.55, 7.3, 8.2, 8.9], "r²SCAN+rVV10": [0.01, 0.58, 7.0, 8.0, 8.7], "optB88-vdW": [0.07, 0.57, 7.0, 8.0, 8.7], "RPBE": [-0.04, 0.54, 7.4, 8.3, 9.0], "bonds_at_the_saddle": "H–H 0.94 Å, H–O 1.40 Å", "log10_prefactor": 13.1}]}, "the_precursor_alone": {"about": "One dose and purge of the precursor on the clean face at 400 °C, in rev-vdW-DF2's simulation.", "gases_given_off_less_taken_up_per_nm2": {"MoO2Cl2(g)": -3.0, "MoOCl3(g)": 0.011}, "left_on_each_nm2": {"N*": 5.0, "MoO2Cl2*": 3.0}, "one_of_its_routes": "MoO2Cl2(g) → MoO2Cl2*", "steps": [{"step": "MoO2Cl2(g) → MoO2Cl2*", "values": "as above"}]}, "by_thermodynamics": {"about": "Each reactant's most favourable overall reaction by itself or with the film, whatever its rate, among the calculated solids and this network's gases, by rev-vdW-DF2's free energy at 300 °C.", "MoO2Cl2": {"reaction": "Mo2N(s) + MoO2Cl2(g) → MoCl2(s) + MoO2(s) + MoN(s)", "electronic energy, and free energy at 200, 300 and 400 °C with each gas at 1 bar, in eV": {"rev-vdW-DF2": [-2.44, -1.18, -0.93, -0.69], "r²SCAN+rVV10": [-2.93, -1.68, -1.43, -1.18], "optB88-vdW": [-2.72, -1.46, -1.22, -0.97], "RPBE": [-0.62, 0.64, 0.89, 1.13]}, "agreement": "The functionals disagree on the sign at 300 °C, where they differ by up to 2.32 eV, or 208% of its mean size."}, "NH3": {"reaction": "Mo2N(s) + NH3(g) → 2 MoN(s) + 3/2 H2(g)", "electronic energy, and free energy at 200, 300 and 400 °C with each gas at 1 bar, in eV": {"rev-vdW-DF2": [-0.3, -0.66, -0.67, -0.69], "r²SCAN+rVV10": [-0.24, -0.6, -0.61, -0.63], "optB88-vdW": [-0.39, -0.75, -0.76, -0.78], "RPBE": [0.36, 0.0, -0.01, -0.03]}, "agreement": "The functionals agree on the sign at 300 °C, where they differ by up to 0.75 eV, or 146% of its mean size."}, "H2": "none"}, "decomposition_in_the_gas": {"method": "Single points in Gaussian bases in our DFT code, on PBE0-D3(BJ) structures, for the single steps that a search with the learned potential OrbMol-v2 found likeliest. Saddles have transition-state theory's rates, and bonds that break without one a ceiling, from rejoining at every collision. The rates are for 10 Pa of the vapour in 100 Pa of N2, and are forward ones alone, so less is lost where the products rejoin. Surfaces, chains and routes of several steps aren't counted, and can be far faster. Against 5 measured rates of silanes' and aluminium alkyls' eliminations at high pressure, the rates were off by a mean factor of 18.1 in ωB97M-V, 19.8 in PBE0-D3(BJ) and 86.0 in r²SCAN-D4. As free-energy barriers, in ωB97M-V, 8 differences between them of over 0.2 eV (0.68 on average) were 29% off, and 100% had the right sign. So ωB97M-V missed our pass mark (tenfold, with differences under 50% off and 85% right in sign). No transition metal's rate was checked, nor the slowing at low pressure. These rates aren't in the simulation.", "MoO2Cl2": {"fastest_at_400_°C": "MoO2Cl2 → MoO2Cl + Cl", "log10 of a ceiling on the calculated channels' forward rate per second at 200, 300 and 400 °C": {"ωB97M-V": [-27.8, -20.4, -15.4], "PBE0-D3(BJ)": [-28.8, -21.3, -16.1], "r²SCAN-D4": [-30.6, -22.7, -17.2], "ωB97M(2)": [-29.0, -21.4, -16.2], "CCSD(T)": [-27.8, -20.5, -15.4]}}, "NH3": {"fastest_at_400_°C": "NH3 → NH2 + H", "log10 of a ceiling on the calculated channels' forward rate per second at 200, 300 and 400 °C": {"ωB97M-V": [-38.2, -29.6, -23.6], "PBE0-D3(BJ)": [-36.8, -28.6, -22.7], "r²SCAN-D4": [-36.3, -28.1, -22.3], "ωB97M(2)": [-38.4, -29.8, -23.8], "CCSD(T)": [-37.9, -29.4, -23.5]}}, "H2": {"fastest_at_400_°C": "H2 → 2 H", "log10 of a ceiling on the calculated channels' forward rate per second at 200, 300 and 400 °C": {"ωB97M-V": [-39.8, -31.6, -25.8], "PBE0-D3(BJ)": [-38.0, -30.1, -24.5], "r²SCAN-D4": [-39.4, -31.3, -25.6], "ωB97M(2)": [-39.8, -31.6, -25.8], "CCSD(T)": [-40.2, -31.9, -26.1]}}}}, "simulated_growth": {"about": "Simulated every 25 °C. Growth is the metal's atoms a nm² in the last cycle, and counts from 0.15. It's unlimited, as in chemical vapour deposition, if it's over 30 or if a dose of the precursor by itself still deposits over a quarter as much after 200 to 1,900 s of it, on the shared steps, which lack any traps or routes that this cycle's add. That deposit may then still be changing, by tenfold or more. What one reactant deposits otherwise is named at about that share, and etching is a net loss of the metal. Such rates assume an endless supply of gas. Self-limited growth needn't be saturated, since the cycle may clear the residues that stop a reactant by itself. A window is where growth is self-limited, the metal's share of the deposit is within 9 at.% of the film's, the precursor doesn't go on depositing with its residues, and no foreign solid is named. One is named only if it's favoured at the end of every dose (in unlimited growth, of the precursor's), among the elements and the incomplete set of compounds, nearly all binary, that were calculated. The face also has to hold over one atom a nm² of each of its foreign elements, even if only in whole ligands, so a solid may be favoured within a window too. Of several, the one that gains most for each of its atoms is named, though another may be more stable. Where the cycles swing, and no solid passes that test in all of them, one that passes it in over half of them is named. All four functionals put every checked deposition from a halide, a carbonyl or RuO4 too far uphill, by about half of its enthalpy's mean size, so a lack of growth, or etching, may be false even where they agree.", "doubt": "On a nitride the model has only some of the states through which a real cycle may run, and the metal has to lose its halogens and organic ligands before it joins the film. That can decide the outcome, so a lack of growth may be false. In rev-vdW-DF2 a deposit of another composition grows at 375 to 625 °C, which doesn't count as the film. At 375 °C the solids gain 0.94 N for each Mo. MoO2Cl or MoOCl2 leaves as fast as its vapour pressure in the model allows at 450 °C in rev-vdW-DF2; 350 and 500 to 550 °C in r²SCAN+rVV10; 350 and 475 to 525 °C in optB88-vdW. That rate is an upper bound, and the pressure can be several powers of ten off, so any etching, onset or end of growth there is unsure. At 300 and 375 °C in rev-vdW-DF2; 375 to 400 °C in r²SCAN+rVV10; 400 °C in optB88-vdW the cycles don't settle, but swing, and their mean is given. Such swings need the model's uniform layer, and may not be real. Near or below the simulated amounts of N*, DFT's layers rebuild the face or react, so their saturation is unsure, and a real face may go on reacting.", "rev-vdW-DF2": {"outcomes": {"50 to 350 °C": "no growth of Mo2N", "375 to 625 °C": "self-limited growth, off the film's composition", "650 °C": "self-limited growth; a dose converts or removes nearly all of the main solid within reach, so the amounts may depend on that assumed depth"}, "°C": [100, 150, 200, 250, 300, 350, 400], "Mo in a cycle": [0, 0, 0, 0, 0.03, 0.15, 0.67], "N in a cycle": [0, 0, 0, 0, 0.041, 0.14, 0.59], "Mo from the precursor alone": [0, 0, 0, 0, 0, 0, 0], "still_changing_in_the_last_cycle": "50 °C", "where_the_layer_swings_from_cycle_to_cycle_so_that_the_last_ones'_mean_is_given": "300 and 375 °C", "at_350_°C_where_the_cycles_give_no_growth": {"left_on_each_nm2": {"N*": 5.6, "MoO2Cl2*": 2.3, "Cl*": 1.1}, "most_limiting_step": "MoO2(HCl)NCl* → MoO2NCl* + HCl*, in the dose and purge of NH3. Its barrier on the bare face is 0.20 eV. Made ten times faster both ways, it raises the growth a few cycles later from 0.15 to 1.9, the most of 28 tried that pile up no residue. Over the last 20 of 200 more cycles the mean growth is 0.68 with that haste, and 0.15 without."}}, "r²SCAN+rVV10": {"outcomes": {"50 °C": "no growth of Mo2N, with solid MoO2 favoured", "75 to 375 °C": "no growth of Mo2N", "400 to 425 °C": "self-limited growth, off the film's composition; a dose converts or removes nearly all of the main solid within reach, so the amounts may depend on that assumed depth", "450 °C": "self-limited growth, off the film's composition", "475 to 550 °C": "self-limited growth; a dose converts or removes nearly all of the main solid within reach, so the amounts may depend on that assumed depth", "575 °C": "self-limited growth", "600 to 625 °C": "self-limited growth, off the film's composition", "650 °C": "no growth of Mo2N; a dose converts or removes nearly all of the main solid within reach, so the amounts may depend on that assumed depth"}, "°C": [100, 150, 200, 250, 300, 350, 400], "Mo in a cycle": [0, 0, 0, 0, 0, 0.046, 0.73], "N in a cycle": [0, 0, 0, 0, 0, 0.046, 1.1], "Mo from the precursor alone": [0, 0, 0, 0, 0, 0, 0], "still_changing_in_the_last_cycle": "75 and 325 °C", "where_the_layer_swings_from_cycle_to_cycle_so_that_the_last_ones'_mean_is_given": "375 to 425 °C", "at_375_°C_where_the_cycles_give_no_growth": {"left_on_each_nm2": {"N*": 5.6, "MoO2Cl2*": 2.9}}}, "optB88-vdW": {"outcomes": {"50 °C": "no growth of Mo2N, with solid MoO2 favoured", "75 to 350 °C": "no growth of Mo2N", "375 to 600 °C": "self-limited growth, off the film's composition", "625 to 650 °C": "self-limited growth; a dose converts or removes nearly all of the main solid within reach, so the amounts may depend on that assumed depth"}, "°C": [100, 150, 200, 250, 300, 350, 400], "Mo in a cycle": [0, 0, 0, 0, 0.0093, 0.13, 0.66], "N in a cycle": [0, 0, 0, 0, 0.0093, 0.13, 0.64], "Mo from the precursor alone": [0, 0, 0, 0, 0, 0, 0], "where_the_layer_swings_from_cycle_to_cycle_so_that_the_last_ones'_mean_is_given": "225 and 375 to 400 °C", "at_350_°C_where_the_cycles_give_no_growth": {"left_on_each_nm2": {"N*": 10, "MoO2Cl2*": 2.4, "Cl*": 1.0}, "most_limiting_step": "NH2* + OH* → NH3* + O*, in the dose and purge of H2. Its barrier on the bare face is 0.09 eV. Made ten times faster both ways, it raises the growth a few cycles later from 0.13 to 0.33, the most of 22 tried that pile up no residue. Over the last 20 of 200 more cycles the mean growth is 0.33 with that haste, and 0.13 without."}}, "RPBE": {"outcomes": {"50 to 375 °C": "no growth of Mo2N", "400 to 475 °C": "self-limited growth, off the film's composition", "500 to 525 °C": "self-limited growth; a dose converts or removes nearly all of the main solid within reach, so the amounts may depend on that assumed depth", "550 to 650 °C": "etching; a dose converts or removes nearly all of the main solid within reach, so the amounts may depend on that assumed depth"}, "°C": [100, 150, 200, 250, 300, 350, 400], "Mo in a cycle": [0, 0, 0, 0, 0.012, 0.085, 0.23], "N in a cycle": [0, 0, 0.013, 0, 0.012, 0.084, 0.22], "Mo from the precursor alone": [0, 0, 0, 0, 0, -0.0082, -0.039], "still_changing_in_the_last_cycle": "225 °C", "at_375_°C_where_the_cycles_give_no_growth": {"left_on_each_nm2": {"N*": 8.2, "MoO2N*": 2.2, "Cl*": 1.4, "MoO2*": 0.44}, "most_limiting_step": "2 OH* → H2O* + O*, in the dose and purge of H2. Its barrier on the bare face is 0.25 eV. Made ten times faster both ways, it raises the growth a few cycles later from 0.14 to 0.45, the most of 23 tried that pile up no residue. Over the last 20 of 200 more cycles the mean growth is 0.45 with that haste, and 0.14 without."}}, "rev-vdW-DF2, if every adsorbate crowds every other": {"50 to 75 °C": "no growth of Mo2N", "100 to 200 °C": "no growth of Mo2N, with solid MoO2 favoured", "225 to 450 °C": "no growth of Mo2N", "475 to 625 °C": "self-limited growth, off the film's composition", "650 °C": "self-limited growth; a dose converts or removes nearly all of the main solid within reach, so the amounts may depend on that assumed depth"}, "rev-vdW-DF2, if a metal atom can join or leave the film with one halogen, as at a kink": {"50 to 350 °C": "no growth of Mo2N", "375 to 625 °C": "self-limited growth, off the film's composition", "650 °C": "self-limited growth; a dose converts or removes nearly all of the main solid within reach, so the amounts may depend on that assumed depth"}}, "one_simulated_cycle": {"about": "Cycle 35 of rev-vdW-DF2's simulation at 400 °C, on each nm². Only the largest amounts are given.", "doses": [{"dose": "MoO2Cl2", "gases_given_off_less_taken_up": {"MoO2Cl2(g)": -0.86, "MoOCl3(g)": 0.12}, "left_after_its_purge": {"N*": 5.6, "Cl*": 4.1, "MoO2Cl2*": 1.4}, "change_in_solids": {"MoN(s)": 0.046, "Mo2N(s)": -0.045}}, {"dose": "NH3", "gases_given_off_less_taken_up": {"H2(g)": 42, "NH3(g)": -28, "N2(g)": 11, "HCl(g)": 0.72, "MoO2Cl2(g)": 0.071, "H2O(g)": 0.011}, "left_after_its_purge": {"N*": 11, "Cl*": 3.5, "MoO2Cl2*": 1.2, "O*": 0.052}, "change_in_solids": {"MoN(s)": 1.7, "Mo2N(s)": -0.82, "Mo(s)": -0.037}}, {"dose": "H2", "gases_given_off_less_taken_up": {"H2(g)": -10, "NH3(g)": 5.8, "H2O(g)": 1.4, "HCl(g)": 0.49}, "left_after_its_purge": {"N*": 5.6, "Cl*": 4.4, "MoO2Cl2*": 0.54}, "change_in_solids": {"MoN(s)": -1.2, "Mo2N(s)": 0.94, "Mo(s)": 0.037}}]}, "simulated_window_up_to_400_°C": {"rev-vdW-DF2": "none", "r²SCAN+rVV10": "none", "optB88-vdW": "none", "RPBE": "none", "agreement": "No functional has one.", "rev-vdW-DF2, if every adsorbate crowds every other": "none", "rev-vdW-DF2, if the steps whose tops weren't found have no barrier": "none", "rev-vdW-DF2, if a metal atom can join or leave the film with one halogen, as at a kink": "none", "self-limited growth, without the window's other conditions": {"rev-vdW-DF2": "375 to 400 °C", "r²SCAN+rVV10": "400 °C", "optB88-vdW": "375 to 400 °C", "RPBE": "400 °C"}}}